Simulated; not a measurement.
{"formula": "KNaEuTaO5", "space_group": "P4/nmm", "property": "lattice thermal conductivity", "of": {"temperature_K": 300}, "method": {"name": "the phonons' Boltzmann equation with three-phonon, four-phonon and isotope scattering but none by spins, and wave-like tunnelling between branches, on forces from r²SCAN", "program": "The DFT code, phono3py 4.13 and FourPhonon 1.3, with our own scripts for the force constants", "known_error": "In our test of r²SCAN near 300 K on 44 crystals that are bonded in three dimensions, it lay typically 13% above single crystals' measured values and 50% above polycrystals', and one in ten was off by a factor of 2. None of those was a metal or a magnet, or held hydrogen."}, "notes": ["The conductivity is a mean over directions, for the perfect lattice as it is at 0 K, whether or not that survives to this temperature.", "The force constants were fitted to the forces in 66 randomly displaced supercells, with Born charges found by perturbation theory with PBEsol+U, on the crystal as relaxed in that, with a U of 8.8 eV on Eu.", "The forces are those of the antiferromagnetic state that was calculated, at 0 K. Heat that the spins carry is left out, and so is their scattering of phonons. That scattering would lower the lattice's part, above all where the spins are disordered. In our test at 300 K, MnF₂, MnO and MnTe, and NiO and Fe₂O₃ with a U, came out at 0.7 to 1.4 times their measured conductivities, but Cr₂O₃ at 3.4 times.", "The strongest bonds set the cubic forces' share, which says little of a loosely held atom.", "The carriers' medians are weighted by the heat that each mode carries, and that of the free path needn't be the product of the other two. These medians follow whichever modes still carry the heat, so more scattering can raise them.", "Branches are counted from the lowest at each wavevector.", "The phonons' mesh has 405 wavevectors, and a listed mode's share of the heat is that of all its equivalent wavevectors together. The modes nearest Γ also stand for the longer waves that the mesh misses, so their shares, and those of the lowest frequencies, depend on the mesh.", "Tunnelling between branches is in the conductivity, and is left out of the shares of the heat and of the medians.", "An element's sites are numbered in the order in which the structure lists them.", "The heat capacity and the diffusivity too are the vibrations' alone.", "Wavevectors q are in the reciprocal axes of the conventional cell.", "The values leave out spin–orbit coupling.", "The remaining notes are on the crystal's structure and ground state.", "r²SCAN puts Eu's filled 4f levels too high, which narrows the gap of a compound of divalent Eu or closes it, and its volume can be 5% too small. It also binds trivalent Eu too weakly, by about 0.6 eV for each Eu atom beyond its usual error, in our test against measurement.", "Beside the open 4f shell of trivalent Ce, Eu or Yb, the gap in r²SCAN usually opens at the 4f levels, and was 4 to 8 times too narrow in our tests on five oxides.", "r²SCAN can choose the wrong magnetic order, or give one to a crystal that really has none."], "caution": "The crystal's structure or ground state is in some doubt; see the notes after the results.", "values": {"conductivity_W_per_m_K": 3.1, "conductivity_by_axis_W_per_m_K": {"a": 3.6, "b": 3.6, "c": 2.3}, "isotopically_pure_conductivity_W_per_m_K": 3.1, "conductivity_in_100_nm_grains_W_per_m_K": 2.2, "conductivity_by_axis_within_one_100_nm_grain_W_per_m_K": {"a": 2.6, "b": 2.6, "c": 1.6}, "frequency_below_which_heat_is_carried_in_100_nm_grains_cm-1": {"50%": 55, "90%": 314}, "percent_of_heat_by_the_lowest_three_branches_in_100_nm_grains": 55, "lattice_thermal_diffusivity_mm2_per_s": 1.4, "isochoric_heat_capacity_MJ_per_m3_K": 2.28, "heat_carriers": {"median_free_path_nm": 35, "median_speed_km_per_s": 2.3, "median_lifetime_ps": 13, "percent_of_heat_capacity_that_carries_half_the_heat": 0.53}, "frequency_below_which_heat_is_carried_cm-1": {"50%": 45, "90%": 226}, "percent_of_heat_by_frequency_cm-1": {"0 to 50": 61, "50 to 100": 19, "100 to 150": 6, "150 to 200": 3, "200 to 250": 3, "250 to 300": 1, "300 to 350": 2, "350 to 400": 2, "over 400": 4}, "percent_of_heat_by_branch": {"1": 21, "2": 24, "3": 24, "4": 2, "5": 5, "6": 3, "7 to 54": 21}, "modes_that_carry_the_most_heat": [{"branch": 3, "at": "q = (1/9, 0, 0)", "equivalent_wavevectors": 4, "frequency_cm-1": 36, "speed_km_per_s": 5.4, "lifetime_ps": 27, "percent_of_heat": 7.1}, {"branch": 1, "at": "q = (1/9, 0, 0)", "equivalent_wavevectors": 4, "frequency_cm-1": 15, "speed_km_per_s": 2.3, "lifetime_ps": 100, "percent_of_heat": 4.8}, {"branch": 3, "at": "q = (1/9, 0, 1/5)", "equivalent_wavevectors": 8, "frequency_cm-1": 47, "speed_km_per_s": 4.2, "lifetime_ps": 15, "percent_of_heat": 4.8}, {"branch": 3, "at": "q = (1/9, 1/9, 0)", "equivalent_wavevectors": 4, "frequency_cm-1": 45, "speed_km_per_s": 4.7, "lifetime_ps": 24, "percent_of_heat": 4.1}, {"branch": 2, "at": "q = (1/9, 0, 0)", "equivalent_wavevectors": 4, "frequency_cm-1": 16, "speed_km_per_s": 2.4, "lifetime_ps": 74, "percent_of_heat": 3.7}, {"branch": 1, "at": "q = (1/9, 0, 1/5)", "equivalent_wavevectors": 8, "frequency_cm-1": 24, "speed_km_per_s": 2.3, "lifetime_ps": 32, "percent_of_heat": 3.0}, {"branch": 2, "at": "q = (1/9, 0, 1/5)", "equivalent_wavevectors": 8, "frequency_cm-1": 30, "speed_km_per_s": 2.6, "lifetime_ps": 24, "percent_of_heat": 3.0}, {"branch": 3, "at": "q = (0, 0, 1/5)", "equivalent_wavevectors": 2, "frequency_cm-1": 36, "speed_km_per_s": 4.2, "lifetime_ps": 24, "percent_of_heat": 2.5}], "heat_capacity_weighted_anharmonic_linewidth_percent_of_frequency": 3.6, "cubic_forces_at_classical_thermal_displacements_percent_of_harmonic": 16, "four_phonon_percent_of_heat_carrying_phonons_scattering": 11, "tunnelling_percent_of_conductivity": 10}, "structure": {"origin_choice": 2, "cell": {"a": 5.683, "c": 8.214}, "sites": [["K", "2a", 0.75, 0.25, 0], ["Na", "2c", 0.25, 0.25, 0.242], ["Eu", "2b", 0.75, 0.25, 0.5], ["Ta", "2c", 0.25, 0.25, 0.7404], ["O", "2c", 0.25, 0.25, 0.9649], ["O", "8j", 0.0185, 0.0185, 0.6693]], "relaxed_in": "r²SCAN", "starting_structure": "a measured one from the Crystallography Open Database"}, "ground_state": {"method": "r²SCAN", "program": "dft", "energy_above_hull_meV_per_atom": 0, "magnetic_order": "antiferromagnetic"}, "notes_on_the_results": {"notes": ["The conductivity would be 14% higher without four-phonon scattering, and unchanged in the relaxation-time approximation.", "Our own correction for the longest sound waves, which phono3py's mesh samples poorly, gives 15% of the conductivity.", "The grains' walls are taken to scatter every phonon. The conductivity in grains includes 0.33 W/(m K) of tunnelling, which was calculated again with the walls' scattering added to the modes' widths. The values by axis within one grain include tunnelling.", "Tunnelling isn't calculated again for the mean values without four-phonon scattering and with one isotope of each element, but is held at 0.33 W/(m K).", "By the fitted force constants, the lowest optical mode at Γ is 70 cm⁻¹, moving the atoms mostly along c, with 93% of its kinetic energy on K; and the lowest mode of the waves that double the cell, at M, is 28 cm⁻¹, moving the atoms mostly along c, with 59% of its kinetic energy on K, 18% on O (12% on O2) and 12% on Ta. Under 40 cm⁻¹ the fit can be off by tens of cm⁻¹, and can hide a weak instability. A mode can be low because its atoms are heavy, so these shares needn't show which atom is held most loosely.", "A separate calculation of its harmonic spectrum, by frozen waves, found no imaginary mode at its own wavevectors.", "The remaining notes are on the crystal's structure and ground state.", "Its Eu has a moment of about 6 μB, which marks it as trivalent, or nearly so. The real trivalent ion has no moment in its ground state, since its orbital moment, which is left out here, cancels its spin. r²SCAN also puts its one empty majority-spin 4f level at or just above the Fermi level, which closes any real gap or makes it far too narrow."]}, "run_times": {"this_property": ["Drawing of randomly displaced supercells: 2 s on 4 vCPUs (AMD EPYC).", "r²SCAN single point, 70 runs (spin-polarised): from 17 s (54 atoms, 6 k-points) to 86 s (90 atoms, 12 k-points) on 16 vCPUs, summing to 49 min.", "PBEsol+U single point, 5 runs (18 atoms, spin-polarised): from 13 s (36 k-points, light settings) to 39 s (150 k-points) on 4 vCPUs (AMD EPYC), summing to 96 s.", "PBEsol+U search for the lowest filling of the orbitals, 2 runs (18 atoms, spin-polarised, light settings): 13 s (18 k-points) and 36 s (8 k-points) on 4 vCPUs (AMD EPYC).", "PBEsol+U relaxation (18 atoms, 36 k-points, spin-polarised, 6 steps): 35 s on 4 vCPUs (AMD EPYC).", "PBEsol+U single point with band energies, 2 runs (18 atoms, 150 k-points, spin-polarised): 20 s (bands at 23 k-points) and 22 s (bands at 43 k-points) on 16 vCPUs (AMD EPYC).", "PBEsol+U DFPT permittivity and Born charges with their ground state (18 atoms, 64 k-points, 64-point k-mesh for the field's response in a reduced basis, spin-polarised): 3.0 min on 16 vCPUs (AMD EPYC).", "phono3py and FourPhonon, phonon Boltzmann transport with three-phonon scattering and randomly sampled four-phonon processes, after a fit of force constants to given forces (18 atoms, 405 three-phonon q-points): 6.3 min on 16 vCPUs (AMD EPYC).", "Together these used 16 vCPU-hours."]}}